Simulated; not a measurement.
{"formula": "K3YBi2Se6", "space_group": "C2/m", "property": "orbital make-up of the electronic states", "method": {"name": "r²SCAN+rVV10, with Löwdin's projections of the states", "program": "our DFT code", "known_error": "In our tests on 61 crystals, our DFT code and VASP agreed within 0.05 eV on a centre and 1 point on a share nine times in ten, but another choice of orbitals often changes a share by 10 to 60% of itself, and typically moves a centre by 0.1 eV, or by 0.3 for an early metal's d and 0.7 for a metal's p."}, "notes": ["Our DFT code projects the states on free atoms' orbitals, made orthogonal by Löwdin's method, and our own script averages over energy, so counts and shares are approximate.", "A shell's centre is the mean energy of the middle 80% of its filled states, over all its element's atoms, and its marks are the means around their 10% and 90% points. Its count includes its share of the bonds, so a formally empty shell has one too.", "Energies are from the valence-band top, and states are counted down to −17 eV. A shell may have gaps between its marks, so its centre is a mean and needn't be a level. Weight in a distant band can pull a mark far out, and the centre too.", "The shares of the highest filled and the lowest empty state are means over any states that are degenerate with them. Those within 0.3 eV can differ, since a flatter band nearby can outweigh that state.", "The rest of the states lies in shells that aren't named, such as most elements' outer s, or in no orbital, as between the atoms. Most metals' empty p shells aren't projected on, so their neighbours' counts and shares take in part of that weight.", "The d shell of Y is wide enough to take in part of the neighbours' states, so its weight in the filled states can be too high.", "These states are calculated without spin–orbit coupling, which would split Bi 6p and Se 4p.", "The remaining notes are on the crystal's structure and ground state.", "Without spin–orbit coupling, the gap in r²SCAN+rVV10 of a compound of Pb, Bi or Po can be far wider than the real one, as it is in PbTe and Bi₂Te₃.", "With spin–orbit coupling a gap in r²SCAN+rVV10 is usually too narrow, so it needn't be nearer the real one than the gap without."], "structure": {"cell": {"a": 7.348, "b": 12.722, "c": 7.962, "beta": 107.9}, "sites": [["K", "2a", 0, 0, 0], ["K", "4g", 0, 0.3303, 0], ["Y", "2d", 0, 0.5, 0.5], ["Bi", "4h", 0, 0.1663, 0.5], ["Se", "4i", 0.2445, 0, 0.7134], ["Se", "8j", 0.2341, 0.3367, 0.7123]], "relaxed_in": "r²SCAN+rVV10", "starting_structure": "a calculated one from the Alexandria database"}, "values": {"filled_shells": {"K 3p": {"electrons_per_atom": 6.0, "centre_eV": -13.23, "lower_mark_eV": -13.4, "upper_mark_eV": -12.9}, "Y 4d": {"electrons_per_atom": 1.7, "centre_eV": null, "lower_mark_eV": null, "upper_mark_eV": -0.7}, "Bi 6s": {"electrons_per_atom": 2.0, "centre_eV": -9.71, "lower_mark_eV": -12.8, "upper_mark_eV": -3.0}, "Bi 6p": {"electrons_per_atom": 2.2, "centre_eV": null, "lower_mark_eV": null, "upper_mark_eV": -2.0}, "Se 4p": {"electrons_per_atom": 4.9, "centre_eV": -1.54, "lower_mark_eV": -3.3, "upper_mark_eV": -0.5}}, "shares_within_0.3_eV_of_the_valence_band_top_percent": {"Se 4p": 84, "Bi 6s": 11, "Y 4d": 3, "Bi 6p": 1, "the rest": 2}, "shares_within_0.3_eV_of_the_conduction_band_bottom_percent": {"Bi 6p": 58, "Se 4p": 20, "Y 4d": 1, "the rest": 21}, "shares_of_the_highest_filled_state_percent": {"Se 4p": 86, "Bi 6s": 12, "the rest": 2}, "shares_of_the_lowest_empty_state_percent": {"Bi 6p": 56, "Se 4p": 18, "the rest": 26}}, "ground_state": {"method": "r²SCAN+rVV10", "program": "our DFT code", "energy_above_hull_meV_per_atom": 0, "magnetic_order": "none"}, "notes_on_the_results": {"notes": ["Part of Y 4d lies far down, among the s bands, which pull its lower mark down to −11.3 eV, and can pull its centre too, which comes out at −2.69 eV, so neither is given as a value.", "Part of Bi 6p lies far down, among the s bands, which pull its lower mark down to −10.0 eV, and can pull its centre too, which comes out at −3.45 eV, so neither is given as a value.", "The highest energy at which K 3p holds most of the states is −12.98 eV, with no empty range between that and the next filled states."]}, "run_times": {"this_property": ["Our DFT code, r²SCAN+rVV10 single point with density of states (12 atoms, 4×4×4 k-mesh, 648-point k-mesh for the density of states): 63 s on 16 vCPUs (Intel Xeon)."]}}